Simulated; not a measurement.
{"formula": "CuNbS2", "space_group": "P6_3/mmc", "property": "elastic stiffness", "method": {"name": "r²SCAN, from the stresses under strains of about 1% with the atoms relaxed, at 0 K", "program": "dft", "known_error": "In our tests of r²SCAN on semiconductors and insulators without moments, the bulk modulus was typically 6% from the measured one (167 crystals), and the shear modulus 4%, mostly too high (57). The strained cells have tetrahedra with Blöchl's correction."}, "notes": ["The constants are the independent ones, in Voigt's notation, with x along a and y in the plane of a and b.", "The first three moduli are a polycrystal's, as Hill's means of Reuss's and Voigt's bounds, and they give the sound speeds and the Debye temperature. The hydrostatic bulk modulus is a single crystal's, in the limit of zero pressure. The minimum conductivity is Cahill's estimate of what vibrations alone would carry in the same solid fully disordered, at high temperature, and isn't the crystal's.", "An elastically stable crystal can still have unstable vibrations.", "The remaining notes are on the crystal's structure and ground state.", "r²SCAN puts Cu's and Ag's filled d levels too high, so such a compound's gap is typically 0.6 to 1.1 eV too narrow, and can close."], "caution": "Some of these results are doubtful; see the notes after them.", "structure": {"cell": {"a": 3.353, "c": 14.755}, "sites": [["Cu", "2a", 0, 0, 0], ["Nb", "2c", "1/3", "2/3", 0.25], ["S", "4e", 0, 0, 0.1451]], "relaxed_in": "r²SCAN", "starting_structure": "a calculated one from the Alexandria database"}, "values": {"bulk_modulus_GPa": 110, "shear_modulus_GPa": 38.9, "young_modulus_GPa": 104, "poisson_ratio": 0.34, "elastically_stable": true, "elastic_constants_GPa": {"C11": 163, "C12": 42.5, "C13": 69.4, "C33": 389, "C44": 12.9}, "density_g_per_cm3": 5.1, "hydrostatic_bulk_modulus_GPa": 99.4, "bulk_modulus_bounds_GPa": [99.4, 120], "shear_modulus_bounds_GPa": [25.2, 52.7], "universal_anisotropy_index": 5.7, "bulk_over_shear_modulus": 2.81, "young_moduli_along_x_y_z_GPa": [144, 144, 342], "linear_compressibilities_along_x_y_z_per_TPa": [4.56, 4.56, 0.95], "longitudinal_sound_speed_km_per_s": 5.63, "transverse_sound_speed_km_per_s": 2.76, "mean_sound_speed_km_per_s": 3.1, "debye_temperature_K": 353, "minimum_lattice_thermal_conductivity_W_per_m_K": 0.9}, "ground_state": {"method": "r²SCAN", "program": "dft", "energy_above_hull_meV_per_atom": 86, "magnetic_order": "none"}, "notes_on_the_results": {"notes": ["The crystal is so anisotropic that its polycrystal's shear modulus, and what follows from that, is only a rough guide."]}, "run_times": {"this_property": ["r²SCAN relaxation in a fixed cell for the elastic constants (8 atoms, 2,000 k-points, 2 steps): 25 s on 4 vCPUs (Intel Xeon 6975P-C).", "r²SCAN relaxation in a fixed cell for the elastic constants, 2 runs (8 atoms, 2,000 k-points): 7 s (2 steps) and 16 s (3 steps) on 16 vCPUs (AMD EPYC).", "r²SCAN relaxation in a fixed cell for the elastic constants (8 atoms, 2,000 k-points, 3 steps): 4 s on one H100 GPU.", "Together these used 7.8 vCPU-minutes and 4 s of an H100."]}}